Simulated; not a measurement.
{"formula": "Pd15Sn4Te", "space_group": "P4/mmm", "property": "relaxed structure and formation energy", "method": {"name": "r²SCAN", "program": "dft", "known_error": "On alloys and other crystals with few anions or none in our tests, it missed measured formation enthalpies by 0.05 eV per atom and volumes by 1.5% on average. Its competing phases and elements may have used any of our builds. Put on one zero, their energies agreed within 0.13 meV per atom in nine of ten, but about one magnetic run in fifty ended in another state."}, "notes": ["A learned potential took the relaxation's first steps, and DFT finished it. No distortion of lower symmetry was looked for, except any that an order of spins or orbitals brings, so the crystal may be unstable against one.", "The values with spin–orbit coupling rest on a further run, with no atom moved. All the others leave it out.", "The hull is built from a list of measured and predicted phases of these elements, in the same method. Most of those were relaxed by a learned potential and then loosely by DFT, which in a few left the potential's cell as it was.", "In our tests the cohesive energies of 22 transition metals missed by 0.4 eV per atom on average, and a compound carries its elements' errors in proportion.", "The states at the Fermi level are averaged over about 0.1 eV.", "A label such as Pd1 counts that element's sites, in the structure's order.", "The formation energy is relative to fcc Pd (ferromagnetic in r²SCAN, unlike the real metal; the moments lower that metal by about 10 meV per Pd atom), grey Sn and trigonal Te.", "Our list of phases has no other structure of this formula, so none was compared."], "values": {"formation_energy_eV_per_atom": -0.432, "energy_above_hull_meV_per_atom": 23, "cohesive_energy_eV_per_atom": 4.27, "band_gap_eV": 0.0, "states_at_fermi_level_per_eV_per_atom": 0.25, "unenhanced_sommerfeld_coefficient_mJ_per_K2_per_mol_of_atoms": 0.6, "density_g_per_cm3": 11.29, "volume_Å3_per_atom": 16.17, "magnetic_order": "none", "formation_energy_with_spin_orbit_eV_per_atom": -0.426, "band_gap_with_spin_orbit_eV": 0.0, "states_at_fermi_level_with_spin_orbit_per_eV_per_atom": 0.27, "dimensions_of_bonding": 3, "is_polar": false, "nearest_neighbours_Å": {"Pd–Pd": 2.81, "Pd–Sn": 2.81, "Pd–Te": 2.84}, "neighbours": {"Pd1": "4 Te at 2.84 Å and 8 Pd at 2.88 Å", "Pd2, Pd3, Pd4 and Pd6": "4 Sn at 2.81 to 2.84 Å and 8 Pd at 2.81 to 2.84 Å [cuboctahedron]", "Pd5": "8 Pd (2 at 2.81, 4 at 2.84 and 2 at 2.88 Å), 2 Sn at 2.83 Å and 2 Te at 2.88 Å", "Sn1 and Sn2": "12 Pd at 2.81 to 2.84 Å [cuboctahedron]", "Te": "12 Pd (4 at 2.84 and 8 at 2.88 Å) [TePd₁₂ cuboctahedron]"}, "shortest_distances_of_other_pairs_Å": {"Sn–Sn": 3.96}, "lowest_mixture_of_other_formulas": [{"formula": "Pd3Sn", "space_group": "Pm-3m", "share_of_atoms": 0.8, "formation_energy_eV_per_atom": -0.5, "structure_is_from": "the Materials Project"}, {"formula": "Pd5Te", "space_group": "C2/m", "share_of_atoms": 0.129, "formation_energy_eV_per_atom": -0.208, "structure_is_by_analogy": true}, {"formula": "Pd3Te2", "space_group": "R32", "share_of_atoms": 0.071, "formation_energy_eV_per_atom": -0.398, "structure_is_from": "OQMD"}], "energy_above_that_mixture_meV_per_atom": 23}, "structure": {"cell": {"a": 4.018, "c": 20.038}, "sites": [["Pd", "1a", 0, 0, 0], ["Pd", "2e", 0, 0.5, 0.5], ["Pd", "2g", 0, 0, 0.2009], ["Pd", "2g", 0, 0, 0.4002], ["Pd", "4i", 0, 0.5, 0.1032], ["Pd", "4i", 0, 0.5, 0.3008], ["Sn", "2h", 0.5, 0.5, 0.2029], ["Sn", "2h", 0.5, 0.5, 0.4011], ["Te", "1c", 0.5, 0.5, 0]], "relaxed_in": "r²SCAN", "before_relaxation": {"source": "a calculated one from the Alexandria database", "space_group": "P4/mmm", "cell": {"a": 4.056, "c": 20.209}, "sites": [["Pd", "1a", 0, 0, 0], ["Pd", "2e", 0, 0.5, 0.5], ["Pd", "2g", 0, 0, 0.201], ["Pd", "2g", 0, 0, 0.4002], ["Pd", "4i", 0, 0.5, 0.103], ["Pd", "4i", 0, 0.5, 0.3008], ["Sn", "2h", 0.5, 0.5, 0.2024], ["Sn", "2h", 0.5, 0.5, 0.4009], ["Te", "1c", 0.5, 0.5, 0]]}}, "notes_on_the_results": {"notes": ["Through its 4 Te, Pd1 shares edges with 12 Pd, and corners with 20 Pd (Pd–Te–Pd 120 to 180°). Through its 2 Te, Pd5 shares edges with 3 Pd, and corners with 16 Pd (Pd–Te–Pd 59 to 180°). That count leaves out Sn.", "The relaxed crystal is itself among the listed phases, one from Alexandria.", "No lower state came from starting with parallel spins."]}, "run_times": {"relaxation_and_ground_state": ["The learned potential PET-MAD, first guess at the structure, which DFT may not use (20 atoms): 16 s on 4 vCPUs (AMD EPYC).", "r²SCAN single point, 4 runs (20 atoms): from 30 s (98 k-points, light settings) to 60 s (98 k-points, spin-polarised, light settings) on 4 vCPUs (Intel Xeon), summing to 3.1 min.", "r²SCAN single point (20 atoms, 676 k-points): 56 s on 16 vCPUs (Intel Xeon).", "r²SCAN relaxation (20 atoms, 128 k-points, 5 steps): 36 s on 16 vCPUs (Intel Xeon).", "r²SCAN single point with band energies (20 atoms, 144 k-points, bands at 96 k-points): 28 s on 16 vCPUs (Intel Xeon).", "r²SCAN single point with density of states (20 atoms, 50 k-points, 400-point k-mesh for the density of states): 30 s on 16 vCPUs (Intel Xeon).", "r²SCAN+SOC single point with density of states (20 atoms, 50 k-points, 400-point k-mesh for the density of states): 72 s on 16 vCPUs (Intel Xeon).", "Together these used 73 vCPU-minutes."]}}